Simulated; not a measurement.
{"formula": "Ca2Ir3PtSi4", "space_group": "P-4m2", "property": "orbital make-up of the electronic states", "method": {"name": "r²SCAN, with Löwdin's projections of the states", "program": "our DFT code", "known_error": "In our tests on 61 crystals, our DFT code and VASP agreed within 0.05 eV on a centre and 1 point on a share nine times in ten, but another choice of orbitals often changes a share by 10 to 60% of itself, and typically moves a centre by 0.1 eV, or by 0.3 for an early metal's d and 0.7 for a metal's p."}, "notes": ["Our DFT code projects the states on free atoms' orbitals, made orthogonal by Löwdin's method, and our own script averages over energy, so counts and shares are approximate.", "A shell's centre is the mean energy of the middle 80% of its filled states, over all its element's atoms, and its marks are the means around their 10% and 90% points. Its count includes its share of the bonds, so a formally empty shell has one too.", "Energies are from the Fermi level, and states are counted down to −12 eV, or −17 for Si 3p. A shell may have gaps between its marks, so its centre is a mean and needn't be a level. Weight in a distant band can pull a mark far out, and the centre too.", "Densities of states are of both spins, and are converged to about 5%, except beside narrow peaks and in dips. Those at the Fermi level are averaged over about 0.1 eV, so beside a steep edge they take in its tail.", "The rest of the states lies in shells that aren't named, such as most elements' outer s, or in no orbital, as between the atoms. Most metals' empty p shells aren't projected on, so their neighbours' counts and shares take in part of that weight.", "The empty d shell of Ca is projected on for the shares, and not for the counts.", "The d shell of Ca is wide enough to take in part of the neighbours' states, so its weight at the Fermi level can be too high.", "These states are calculated without spin–orbit coupling, which would split Ir 5d and Pt 5d."], "structure": {"cell": {"a": 4.081, "c": 10.094}, "sites": [["Ca", "2g", 0, 0.5, 0.2543], ["Ir", "1a", 0, 0, 0], ["Ir", "2g", 0, 0.5, 0.6281], ["Pt", "1b", 0.5, 0.5, 0], ["Si", "1c", 0.5, 0.5, 0.5], ["Si", "1d", 0, 0, 0.5], ["Si", "2g", 0, 0.5, 0.8662]], "relaxed_in": "r²SCAN", "starting_structure": "a calculated one from the Alexandria database"}, "values": {"filled_shells": {"Ir 5d": {"electrons_per_atom": 8.2, "centre_eV": -3.47, "lower_mark_eV": -6.0, "upper_mark_eV": -1.6}, "Pt 5d": {"electrons_per_atom": 9.0, "centre_eV": -4.68, "lower_mark_eV": -6.8, "upper_mark_eV": -2.5}, "Si 3p": {"electrons_per_atom": 2.9, "centre_eV": -4.32, "lower_mark_eV": -7.3, "upper_mark_eV": -0.8}}, "states_at_the_fermi_level_per_eV_per_atom": 0.56, "mean_states_per_eV_per_atom_in_ranges_from_the_fermi_level": {"−1.5 to 0 eV": 0.39, "−0.3 to 0 eV": 0.48, "0 to 0.3 eV": 0.41, "0 to 1.5 eV": 0.43}, "shares_at_the_fermi_level_percent": {"Si 3p": 35, "Ir 5d": 31, "Ca 3d": 17, "Pt 5d": 5, "the rest": 13}, "states_at_the_fermi_level_per_eV_per_atom_of_its_element": {"Ca 3d": 0.46, "Ir 5d": 0.57, "Pt 5d": 0.26, "Si 3p": 0.49}}, "ground_state": {"method": "r²SCAN", "program": "our DFT code", "energy_above_hull_meV_per_atom": 69, "magnetic_order": "none"}, "notes_on_the_results": {"notes": ["Within 1.5 eV of the Fermi level the density of states, per eV and atom and averaged over about 0.1 eV, is highest (0.56) at the Fermi level. Within 1.5 eV of the Fermi level it is lowest (0.30) at the upper end of that range."]}, "run_times": {"this_property": ["Our DFT code, r²SCAN single point with density of states, 2 runs (10 atoms, 324 k-points, 1,792-point k-mesh for the density of states): 26 s each on 16 vCPUs (AMD EPYC).", "Of these, the runs added for the analysis of the shells (methods run: r²SCAN) used 6.9 vCPU-minutes.", "Of these, the runs added for the analysis of the Fermi level (methods run: r²SCAN) used 6.9 vCPU-minutes.", "A calculation may also rest on runs that weren't added for it."]}}